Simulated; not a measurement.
{"formula": "Ba3AlO4", "space_group": "Pnma", "property": "electric field gradients and quadrupole couplings", "method": {"name": "r²SCAN", "program": "dft", "known_error": "In our tests on 74 crystals, none a known magnet or with a U, 83 quadrupole couplings lay typically 10% from the measured ones, but small ones can be far off, and in four salts with nearly degenerate d orbitals Fe's Mössbauer splittings were mostly 1.6 to 3 times too large."}, "notes": ["The gradients are for atoms at rest. Vzz is the tensor's principal value of largest size. A coupling is the size of eQVzz/h, for the isotope's tabulated quadrupole moment Q (Stone, IAEA, INDC(NDS)-0833, 2021). A site's number counts its element's sites in the structure's order.", "The gradients are those of the magnetic state, whose order, uneven filling of the orbitals or slight distortion can give a site a gradient or an asymmetry that the structure's symmetry forbids. Where it makes a site's atoms differ, the largest is given. An NQR line leaves out the hyperfine field of that order, which would split it.", "The remaining notes are on the crystal's structure and ground state.", "Without a U, r²SCAN can turn an insulating oxide or halide with moments into a metal.", "r²SCAN can give a metal moments that are too large, or that the real one lacks, and can choose the wrong order."], "caution": "Some of these results are doubtful; see the notes after them.", "values": {"sites": {"Ba1": {"Vzz_1e21_V_per_m2": 14.9, "asymmetry": 0.07, "isotope": "137Ba", "quadrupole_coupling_size_MHz": 85.0, "highest_NQR_line_MHz": 42.5}, "Ba2": {"Vzz_1e21_V_per_m2": 14.8, "asymmetry": 0.39, "isotope": "137Ba", "quadrupole_coupling_size_MHz": 84.2, "highest_NQR_line_MHz": 43.2}, "Al": {"Vzz_1e21_V_per_m2": -1.17, "asymmetry": 0.18, "Vzz_axis": "along b", "isotope": "27Al", "quadrupole_coupling_size_MHz": 4.16, "highest_NQR_line_MHz": 1.24}, "O1": {"Vzz_1e21_V_per_m2": -0.14, "asymmetry": 0.14, "isotope": "17O", "quadrupole_coupling_size_MHz": 0.088, "highest_NQR_line_MHz": 0.026}, "O2": {"Vzz_1e21_V_per_m2": -0.93, "asymmetry": 0.68, "isotope": "17O", "quadrupole_coupling_size_MHz": 0.575, "highest_NQR_line_MHz": 0.16}, "O3": {"Vzz_1e21_V_per_m2": 0.64, "asymmetry": 0.92, "isotope": "17O", "quadrupole_coupling_size_MHz": 0.394, "highest_NQR_line_MHz": 0.106}}}, "structure": {"cell": {"a": 10.507, "b": 8.211, "c": 7.282}, "sites": [["Ba", "4c", 0.0366, 0.25, 0.0955], ["Ba", "8d", 0.1629, 0.0264, 0.6039], ["Al", "4c", 0.3951, 0.25, 0.8113], ["O", "4c", 0.231, 0.25, 0.8702], ["O", "4c", 0.4866, 0.25, 0.0173], ["O", "8d", 0.0722, 0.5664, 0.1962]], "relaxed_in": "r²SCAN", "starting_structure": "a calculated one from the Materials Project"}, "ground_state": {"method": "r²SCAN", "program": "dft", "energy_above_hull_meV_per_atom": 0, "magnetic_order": "ferromagnetic", "kind_of_order_is_decided_in_this_method": false}, "notes_on_the_results": {"notes": ["By Löwdin's projections, Al's p orbital along the axis of Vzz holds 0.47 electrons, and the two across it 0.46 each on average. These counts move charge from anions to cations, so they compare only between sites with like neighbours, and to about 0.03 electron. In our tests an imbalance of under 0.2 electron followed the gradient poorly.", "At Ba1, Ba2, O1, O2 and O3, a coarser mesh of k-points may change the gradient by up to a quarter, or by 0.04 × 10²¹ V/m² where it is small.", "Where the asymmetry is near 1, Vzz's sign and axis say little."]}, "run_times": {"this_property": ["r²SCAN single point with electric field gradients, 2 runs (32 atoms, spin-polarised): 39 s (160 k-points) and 61 s (90 k-points) on 16 vCPUs (AMD EPYC).", "r²SCAN single point (32 atoms, 144 k-points, spin-polarised): 80 s on 16 vCPUs (AMD EPYC).", "Together these used 48 vCPU-minutes."]}}